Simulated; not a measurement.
{"fragment": "Ru(CO)4", "formula": "RuC4O4", "covered_by": "CO*, 8 in the cell, or 7.4 a nm²", "face": "RuAl(100)", "about": "Part of a network of reactions for the thermal atomic layer deposition of RuAl on itself. The slab was cut from the crystal at rev-vdW-DF2's lattice (a = 2.993 Å), and is 8.8 Å thick, with its lowest 57% of atoms held and Al outermost. In rev-vdW-DF2 it had the lowest surface energy of 8 endings of 5 low-index faces that aren't polar, each in its smallest cell, at chemical potentials midway between those of the film's equilibria with its two neighbouring solids. In rev-vdW-DF2's tests of this slab with Cl, CO and an adatom, a finer k-mesh than the energies' moved an energy of adsorption by up to 0.02 eV (0.9%), a wider cell (where the site was the same) by 0.02 eV (0.9%), and more held layers by 0.02 eV (1.2%), where the percentages are of those energies' mean size.", "method": "Plane-wave PAW DFT in our DFT code. rev-vdW-DF2 made the structures and vibrations, from starts that learned potentials proposed, and r²SCAN+rVV10, optB88-vdW and RPBE are single points on those structures. optB88-vdW is close kin to rev-vdW-DF2, so their agreement shows little. RPBE has no dispersion, so it binds large fragments too weakly, to the slab and to each other. A star marks what is adsorbed. Energies are electronic, with no zero-point energy unless they say so. PET-MAD ran with D3 dispersion. The slab is Al48Ru36, with its lowest 48 atoms held, in a cell of 1.07 nm² by 27.5 Å, with a dipole correction. Its k-mesh is 2×2 shifted for structures and 3×3 for energies, which are extrapolated from a Gaussian smearing of 0.2 eV. Each energy had a search for lower electronic states. rev-vdW-DF2's also tested for a magnet, and the other methods have spin only where it found one. In a bond or a structure the slab's atoms are marked (s) and the layer's (l), and z is from the slab's highest atom under the layer alone. Atoms count as bonded within 1.22 times the sum of their covalent radii plus 0.1 Å, and hollows of different stacking aren't told apart. Wavenumbers are with the slab held still, so by the reduced mass the stretch of a bond to one of its atoms is too low, by up to about half where that atom is much the lighter. The layer is held still too, so the stretch of a heavy atom's bond to one of its light atoms can be several times too low. The layer's copies are spectators, and whatever the equation names is added to them. Every structure has that same count, which stay whole on the slab but are arranged anew, and its energy is taken against the layer alone, as its own search arranged it, which needn't be the lowest way. What is added can squeeze the spectators into the rest of a small cell, which can cost more than on a wide face at this coverage. Only a metal atom that is added, bare or in a complex, may bond to spectators, and not if one of its ligands is their like. Any other bond to one counts as another species, and so as another step. Whether such a layer would form, or last at a process's temperature, isn't tested here.", "the_layer_alone_in_rev-vdW-DF2": {"copies_by_their_bonds": {"C to 1 Al": 8}}, "known_errors": ["Against 9 binding energies of H, O and small molecules on Ru, Rh and Ir, derived from measurements, the mean absolute error was 0.33 eV (29% of the mean size) in rev-vdW-DF2, 0.49 (43%) in r²SCAN+rVV10, 0.33 (29%) in optB88-vdW and 0.29 (25%) in RPBE. In rev-vdW-DF2, all of them were too strong. RPBE's error is mostly that of NH₃ and two alkanes, which it binds too weakly or not at all. In rev-vdW-DF2, 7 differences between them of over 0.2 eV (0.61 on average) were 25% off, and 100% had the right sign. So rev-vdW-DF2 missed our pass mark (0.2 eV and 25%, with differences under 50% off and 85% right in sign). Trends between faces are barely tested. No measured case had a halogen, a precursor or a large ligand, or was on Mo or a compound.", "In all 26 whole reactions that were checked against tabulated enthalpies (of metal halides, carbonyls and RuO₄), all four methods put the way from the gaseous precursor to the film too far uphill, by a mean 1.6 to 1.9 eV a molecule (47% to 57% of the mean size). Their spread doesn't show this error, and how it's shared among the steps is unknown.", "That check is of clean faces. Among spectators only two values were checked, water's binding among O on Ru and CO's barrier to burning among O on Rh (with 0.44 of a layer, against the measured 0.5), and the mean absolute error was 0.18 eV (20% of the mean size) in rev-vdW-DF2, 0.33 (37%) in r²SCAN+rVV10, 0.18 (21%) in optB88-vdW and 0.27 (30%) in RPBE. These are too few for a pass.", "A lower arrangement may exist. A fragment that is no step's reactant has seldom had such a start.", "Of 161 random states and tops on covered faces, a search twice as long from another seed found one lower by over 0.1 eV for 29 (18%), by 1.12 eV at most, and only a higher one for 25. It found one for 1 of the 2 that had none.", "In 14 random cases with no spin in the narrower cells, VASP's r²SCAN+rVV10 gave the saddles' heights over their two ends within 0.008 eV of this program's on average (1.0% of their mean size), and 0.04 eV at worst."], "search": "The learned potential PET-MAD relaxed 56 starts, and then 32 changes to the lowest. The starts brought the free molecule down onto the layer or into a hole in it, or took its poses from the clean face, so a lower form may lie behind a barrier. Some were set aside, as two spectators came within bonding distance (5 starts); it broke up (3 starts). Another learned potential relaxed the lowest again. DFT relaxed 5 of the proposed structures.", "reaction": "Ru(CO)4(g) → Ru(CO)4*", "its_energy_eV": {"covered": {"rev-vdW-DF2": -2.41, "r²SCAN+rVV10": -2.73, "optB88-vdW": -2.53, "RPBE": -0.21, "range": "2.52 eV, 128% of their mean size (0.32 eV without RPBE)", "signs": "agree"}, "clean": {"rev-vdW-DF2": -3.08, "r²SCAN+rVV10": -3.14, "optB88-vdW": -3.11, "RPBE": -1.97}}, "rise_from_the_clean_face_eV": {"rev-vdW-DF2": 0.66, "r²SCAN+rVV10": 0.41, "optB88-vdW": 0.58, "RPBE": 1.76, "range": "1.35 eV, 158% of their mean size (0.25 eV without RPBE)", "signs": "agree"}, "entrance": {"about": "A rough estimate of what it costs to get through the layer. PET-MAD pressed the molecule through the layer onto the slab and lifted it off in several ways, and DFT relaxed only the highest point of the lowest one or two, with the height of its centre held and springs that keep its bonds from stretching far, which can raise it. A point whose layer then moved by over 0.8 Å is passed over, so the easiest way in may be lower. It lay 4.4 Å from the slab. That is no saddle, it includes any rearranging of the layer, and the factor has no entropy. The layer moved by up to 0.3 Å in that relaxation, so a point further in may lie higher.", "above_the_free_molecule_eV": {"r²SCAN+rVV10": 0.14, "optB88-vdW": 0.16, "RPBE": 0.91, "signs": "agree"}, "°C": [200, 300, 400], "log10_Boltzmann_factor": {"rev-vdW-DF2": [-2.4, -2.0, -1.7], "r²SCAN+rVV10": [-1.5, -1.2, -1.0], "optB88-vdW": [-1.7, -1.4, -1.2], "RPBE": [-9.7, -8.0, -6.8], "range": [8.2, 6.8, 5.8], "range_without_RPBE": [0.9, 0.8, 0.7]}}, "in_rev-vdW-DF2": {"bonded": "Ru to 4 Al; C to 1 Al (×2)", "bonded_on_the_clean_face": "Ru to 4 Al; C to 1 Al (×2)", "bonds_to_the_slab_Å": {"Ru1–Al(s)": [2.8, 2.8, 2.83, 2.84], "C4–Al(s)": [2.11], "C8–Al(s)": [2.11]}, "own_bonds_Å": {"Ru1–C2": 1.91, "C2–O3": 1.15, "Ru1–C4": 2.05, "C4–O5": 1.18, "Ru1–C6": 1.91, "C6–O7": 1.15, "Ru1–C8": 2.05, "C8–O9": 1.18}, "bader_charge_e": -1.62, "bader_charges_e": {"Ru1": 0.06, "C2": 0.91, "O3": -1.09, "C4": 0.43, "O5": -1.09, "C6": 0.91, "O7": -1.09, "C8": 0.43, "O9": -1.09}, "work_function_eV": {"the_layer_alone": 4.66, "with_it": 5.4}, "to_the_nearest_spectators_Å": ["O7–O(l) 2.89", "O3–O(l) 2.89", "O3–O(l) 2.90"], "structure_Å": "Ru1 0.00 0.00 1.86; C2 -0.29 1.40 3.12; O3 -0.44 2.09 4.04; C4 -1.99 -0.42 2.11; O5 -2.72 -0.58 3.02; C6 0.30 -1.41 3.12; O7 0.44 -2.10 4.03; C8 1.99 0.42 2.11; O9 2.72 0.58 3.02; Al(s) -2.10 -0.42 0.00; Al(s) -0.41 2.05 0.00; Al(s) 2.10 0.42 0.00; Al(s) 0.41 -2.05 0.00; O(l) -0.92 -4.48 3.11; O(l) 0.92 4.47 3.11; O(l) -2.73 3.63 3.13"}, "doubts": ["Some of these results are doubtful; see the notes after them."], "notes_on_the_results": {"doubts": ["In rev-vdW-DF2 1 of 5 starts of Ru(CO)4* didn't stay as they were. The lowest of those became Ru(CO)3* + CO*, 0.12 eV above the given state, which may be short-lived.", "On PET-MAD 12 of 112 starts of Ru(CO)4* on the clean face broke up, so it may split as it lands. Its state is only the lowest that stayed whole."]}, "run_times": ["a search for a fragment's layers with the learned potential PET-MAD (132 atoms): 3,800 s on 16 vCPUs (AMD EPYC).", "anneals by molecular dynamics, and relaxations with a learned potential, and not DFT (100 atoms): 120 s on one shared H100.", "relaxations with a learned potential, and not DFT, 2 runs (100 to 109 atoms): 2 s each on one shared H100.", "rev-vdW-DF2 relaxation of a slab in our DFT code, 9 runs (100 to 109 atoms): 58 to 473 s each on 16 vCPUs (AMD EPYC, Intel Xeon).", "rev-vdW-DF2 single point on a slab in our DFT code, with a search for lower electronic states, 7 runs (100 to 109 atoms): 36 to 499 s each on 16 vCPUs (AMD EPYC, Intel Xeon).", "a search for a fragment's poses with the learned potential PET-MAD (93 atoms): 1,359 s on 16 vCPUs (AMD EPYC).", "a search for a fragment's poses among spectators with the learned potential PET-MAD (109 atoms): 675 s on 16 vCPUs (AMD EPYC).", "r²SCAN+rVV10 single point on a slab in our DFT code, with a search for lower electronic states, 4 runs (100 to 109 atoms): 132 to 363 s each on 16 vCPUs (AMD EPYC, Intel Xeon).", "optB88-vdW single point on a slab in our DFT code, with a search for lower electronic states, 4 runs (100 to 109 atoms): 44 to 97 s each on 16 vCPUs (AMD EPYC, Intel Xeon).", "RPBE single point on a slab in our DFT code, with a search for lower electronic states, 4 runs (100 to 109 atoms): 31 to 47 s each on 16 vCPUs (AMD EPYC).", "rev-vdW-DF2 force constants of an adsorbate by finite differences in our DFT code, 2 runs (109 atoms): 471 to 475 s each on 16 vCPUs (AMD EPYC, Intel Xeon).", "rev-vdW-DF2 relaxation with a molecule's height held in our DFT code, with the learned potential PET-MAD choosing the steps, 2 runs (109 atoms): 372 to 621 s each on 16 vCPUs (AMD EPYC)."]}